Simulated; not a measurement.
{"formula": "WMoSe4", "space_group": "P-6m2", "property": "dielectric response", "method": {"name": "r²SCAN perturbation theory for the field, and r²SCAN+rVV10 finite displacements for the vibrations, at 0 K", "program": "dft"}, "notes": ["In our tests on crystals that have gaps under 1.5 eV and no Pb or Bi, the electronic permittivity was up to 40% off.", "The indices and the reflectance, at normal incidence, hold well below the gap and above the vibrations, and the polarisability is by Clausius and Mossotti's relation. A single permittivity is a mean over directions, and the single index and the reflectance follow from the mean electronic permittivity. The principal indices are listed lowest first, and the birefringence is their spread.", "Tensors have x along a and y in the plane of a and b, and a Born tensor is that of the atom at its site's listed position, with a row for each direction of the field. An element's sites are numbered in the structure's order.", "The listed frequencies are harmonic, at Γ and transverse, with each degenerate set given once. Stability away from Γ wasn't calculated.", "The static permittivity is for a cell that keeps its shape, so it leaves out any part from a piezoelectric strain.", "The values leave out spin–orbit coupling."], "caution": "Some of these results are doubtful; see the notes after them.", "values": {"static_permittivity": 12.6, "electronic_permittivity": 12.3, "ionic_permittivity": 0.21, "refractive_index": 3.51, "principal_refractive_indices": [2.561, 3.904, 3.904], "birefringence": 1.344, "reflectance_below_the_gap": 0.31, "electronic_polarisability_Å3_per_formula_unit": 23.4, "static_permittivity_tensor": [[15.5, 0, 0], [0, 15.5, 0], [0, 0, 6.61]], "electronic_permittivity_tensor": [[15.2, 0, 0], [0, 15.2, 0], [0, 0, 6.56]], "born_charges_e": [{"site": "W", "mean": -0.87, "tensor": [[-1.02, 0, 0], [0, -1.02, 0], [0, 0, -0.57]]}, {"site": "Mo", "mean": -1.35, "tensor": [[-1.62, 0, 0], [0, -1.62, 0], [0, 0, -0.8]]}, {"site": "Se1", "mean": 0.45, "tensor": [[0.53, 0, 0], [0, 0.53, 0], [0, 0, 0.31]]}, {"site": "Se2", "mean": 0.66, "tensor": [[0.8, 0, 0], [0, 0.8, 0], [0, 0, 0.38]]}], "infrared_active_frequencies_cm-1": [22, 39, 248, 287, 309, 354], "permittivity_that_each_adds": [0.0, 0.0, 0.06, 0.14, 0.01, 0.01], "other_optical_frequencies_cm-1": [169, 175, 245, 253], "highest_polar_longitudinal_frequency_cm-1": 355}, "structure": {"cell": {"a": 3.305, "c": 13.125}, "sites": [["W", "1a", 0, 0, 0], ["Mo", "1d", "1/3", "2/3", 0.5], ["Se", "2h", "1/3", "2/3", 0.1267], ["Se", "2i", "2/3", "1/3", 0.3737]], "relaxed_in": "r²SCAN+rVV10", "starting_structure": "a calculated one from the Open Quantum Materials Database"}, "ground_state": {"method": "r²SCAN+rVV10", "program": "dft", "energy_above_hull_meV_per_atom": 3, "magnetic_order": "none"}, "notes_on_the_results": {"notes": ["The least direct gap is only 1.32 eV in r²SCAN, whose gaps are usually too narrow, so the electronic permittivity and the figures that follow from it may be too large. In our tests r²SCAN's ε∞ was 7% above measurement in GaAs, but 29% in Cu₂O, whose band edge has d states.", "Of the 0.21 that the ions add to the mean permittivity, 0.14 comes from the vibration at 287 cm⁻¹ (kinetic energy 62% Mo and 38% Se) and 0.06 from that at 248 cm⁻¹ (54% Se and 46% W). The polar vibrations' mean frequency, weighted by what each adds and taken over inverse squares, is 278 cm⁻¹. That leaves out those under 248 cm⁻¹, which together add under 0.01.", "The lowest optical vibration's kinetic energy is 55% Se, 23% W and 22% Mo, and the highest one's 62% Mo and 38% Se.", "The remaining notes are on the crystal's structure and ground state.", "The crystal's relaxation began in space group Amm2 with 6 atoms in the primitive cell, and ended within 0.03 Å of the higher symmetry of space group P-6m2.", "At its size, the gap in r²SCAN+rVV10 is typically 20 to 40% too narrow, by our tests, and can be under half the real one."], "on_the_method": {"known_error": "In our tests against measurements, in r²SCAN, electronic permittivities over 5, in transition metals' compounds, were typically 16% too high (12 crystals), and static ones under 20 in those compounds were 13% off (10, mostly measured at room temperature)."}}, "run_times": {"this_property": ["r²SCAN+rVV10 finite-difference Γ-point phonons with their ground state (6 atoms, 200 k-points): 58 s on 16 vCPUs (AMD EPYC).", "r²SCAN DFPT permittivity and Born charges with their ground state (6 atoms, 200 k-points, 200-point k-mesh for the density and further k-points of its own for the field's response): 37 s on 16 vCPUs (AMD EPYC).", "Together these used 25 vCPU-minutes."]}}